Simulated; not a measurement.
{"material": "amorphous SiO₂/largely crystalline HfO₂ with an oxide layer of 75% Ba and 25% La", "family": "dipole layers between amorphous silica and largely crystalline hafnia", "design": {"dopant": "Ba", "codopant": "La", "share": 25}, "added_cations_1e14_per_cm2": {"Ba": 5.44, "La": 1.81}, "method": "Learned potentials made this structure. NEP89 quenched the two films, and PET-MAD relaxed them, and then, with every mass set to 25 u, melted the middle of the stack at 5000 K, held it at 3200 K for 4.5 ps, cooled it to 1400 K in 9 ps and then to 100 K, and relaxed it. r²SCAN at 500 eV (PAW, Γ point, dipole correction) then relaxed it for up to 12 steps, towards 0.12 eV/Å. Atoms tagged 0 stayed where the potentials put them, and those tagged 2 moved as one body. The undoped stacks' and crystalline oxides' values were calculated beforehand in the DFT code, with the same PAW files. A threshold shift is the vacuum step of a blank, which is the same stack with a layer of HfO₂, less this stack's.", "check_against_measurements": "This method missed its check: for six elements, differences between mean shifts were 0.32 V off, where 0.25 was allowed and predicting no change gives 0.44. That supports a large change's direction, and not its size. The other quantities are unchecked. No measured shift was compared for Ba.", "limits": "There is no silicon channel, gate metal or fixed charge, and the layer was put at the interface by hand. The potentials have no explicit long-range electrostatics. PET-MAD's energies favour large dipoles more than r²SCAN's do, so it probably exaggerates differences between layers. The slab's free faces can set its gap. The melt's height is fixed by an assumed volume for each oxide, which the added thickness mostly repeats.", "note": "This is one small glass. Its step scatters from glass to glass by 0.6 to 1.2 V, depending on the layer, so only the mean of many is a prediction. A state's shares are as the DFT code divides it among the atoms, and another division would give other shares.", "zero_of_the_shifts": "The blank only adds HfO₂ to HfO₂, which should shift nothing, yet its vacuum step lies 0.26 ± 0.05 V from that of the stack with no layer, for an unknown cause. So the zero of these shifts is unsure by about that much, and those from the blank were mostly more negative than the measured ones.", "threshold_shift_of_all_cells_V": {"mean": -1.266, "standard_error": 0.076, "cells": 128, "mean_from_the_stack_with_no_layer": -1.001}, "r2SCAN": {"vacuum_step_hafnia_less_silica_eV": -1.279, "slab_gap_eV": 4.135, "highest_filled_state_shares": {"O": 0.95, "Si": 0.01, "Hf": 0.01, "La": 0.01, "Ba": 0.02}, "lowest_empty_state_shares": {"O": 0.41, "Si": 0.0, "Hf": 0.58, "La": 0.01, "Ba": 0.0}, "threshold_shift_V": -0.365, "largest_force_left_eV_per_angstrom": 0.107, "dopants": {"Ba": {"effective_coordination_number": 5.52, "oxygen_bond_angstrom": 2.702, "share_of_its_oxygens_on_Si": 0.57, "share_of_its_oxygens_on_Hf": 0.65}, "La": {"effective_coordination_number": 5.51, "oxygen_bond_angstrom": 2.434, "share_of_its_oxygens_on_Si": 0.38, "share_of_its_oxygens_on_Hf": 0.69}}, "Si_O_Si_bridges": 41, "oxygens_on_one_Si": 14, "O_O_bonds": 0}, "structure_from_the_learned_potentials": {"cell_angstrom": [10.5, 10.5, 30.0], "elements": "O O O O O O Si Si Si O O O Si O Si Si Si Si O O O O O Si O O O Si O O Si O O O Si O O O Si O O Si O O O O O Si Si O Si O O O O O Si O O Si O Si O Si Si Si O O Si O O O O Hf Hf O Hf Hf O O Hf O O O Hf O O O O O O O Hf O Hf O O O O O Hf Hf O O O Hf Hf Hf O Hf O Hf O O O Hf O Hf O O O O O Hf O O O O O Hf O O Hf O Hf O O O Hf O O Hf Hf O O La O O La O Ba Ba Ba Ba O O Ba Ba O O O", "tags": "11001100000011010001100001110101101101101100000100001011100001010101011112222112122221212122212121222122211211112112121221211112221211111111221211111111111111111", "positions_angstrom": [[10.48, 5.616, 12.756], [2.753, 4.749, 10.09], [2.245, 6.961, 6.16], [9.739, 0.756, 5.374], [1.825, 0.418, 11.642], [6.887, 10.208, 10.695], [4.377, 3.445, 6.942], [8.325, 4.834, 6.722], [2.793, 5.748, 7.089], [3.972, 4.904, 6.309], [1.731, 2.239, 9.012], [9.006, 8.667, 5.701], [8.003, 0.016, 14.982], [6.611, 0.607, 15.523], [6.05, 4.673, 8.95], [8.106, 9.929, 11.854], [5.438, 9.182, 6.778], [8.047, 7.608, 6.498], [8.058, 1.578, 7.144], [3.041, 2.566, 11.231], [3.867, 6.702, 11.371], [2.16, 9.079, 7.911], [0.265, 2.458, 6.95], [9.608, 6.411, 8.733], [4.755, 3.789, 8.502], [6.882, 3.879, 10.071], [4.915, 6.914, 13.914], [0.488, 9.961, 11.508], [3.973, 8.956, 6.103], [8.54, 4.124, 11.986], [6.451, 1.424, 7.022], [9.514, 0.183, 11.415], [3.226, 9.128, 15.392], [10.213, 9.863, 7.581], [9.939, 4.863, 11.465], [0.504, 3.72, 10.914], [1.187, 9.284, 5.503], [5.405, 5.968, 9.6], [3.35, 1.001, 11.501], [9.506, 5.06, 7.835], [9.536, 5.914, 10.269], [2.09, 8.465, 16.347], [5.422, 9.258, 8.421], [1.712, 4.614, 7.56], [3.032, 2.526, 6.828], [6.487, 8.022, 6.372], [5.645, 2.652, 6.31], [3.786, 5.997, 9.885], [9.346, 2.083, 6.284], [3.34, 6.514, 8.401], [2.411, 8.58, 6.375], [6.914, 4.845, 7.569], [7.77, 0.176, 13.328], [8.411, 7.38, 8.107], [0.667, 9.289, 10.073], [8.27, 8.405, 12.277], [1.97, 3.345, 10.298], [0.404, 7.352, 8.504], [8.251, 6.157, 5.785], [1.647, 2.975, 7.583], [6.047, 0.08, 6.218], [4.702, 5.982, 12.645], [5.942, 1.275, 8.555], [6.912, 4.093, 11.678], [10.173, 9.781, 5.96], [5.695, 10.471, 9.544], [8.738, 3.546, 5.8], [4.32, 0.241, 10.434], [0.667, 8.96, 8.525], [6.258, 2.934, 12.573], [0.561, 9.099, 12.856], [4.004, 1.025, 12.986], [2.273, 9.645, 20.9], [2.015, 4.427, 23.094], [9.012, 4.421, 23.1], [0.264, 0.286, 22.802], [0.269, 7.011, 24.195], [7.354, 0.175, 20.045], [5.818, 1.676, 19.912], [7.266, 5.536, 22.815], [10.17, 0.413, 17.514], [7.266, 0.287, 22.809], [5.518, 5.867, 24.626], [0.248, 3.008, 22.611], [3.765, 1.758, 24.195], [9.22, 7.184, 20.636], [2.014, 0.618, 24.612], [3.992, 9.945, 18.924], [5.512, 3.055, 24.58], [7.348, 5.551, 19.66], [2.024, 8.311, 24.558], [3.782, 8.26, 22.607], [0.26, 1.759, 24.194], [1.129, 7.361, 15.621], [3.773, 7.013, 24.195], [3.84, 4.682, 13.105], [9.019, 8.308, 24.572], [9.299, 4.754, 16.026], [2.019, 5.871, 24.618], [2.007, 3.057, 24.561], [5.519, 9.672, 23.091], [0.063, 8.855, 20.268], [9.015, 0.613, 24.62], [3.768, 0.287, 22.8], [5.523, 8.309, 24.57], [7.253, 3.473, 20.258], [8.095, 8.529, 17.543], [5.518, 4.422, 23.103], [7.054, 8.605, 19.26], [4.503, 3.018, 13.869], [1.43, 7.271, 20.079], [6.882, 7.183, 20.603], [5.51, 0.612, 24.618], [10.286, 5.06, 18.679], [2.844, 7.736, 17.662], [7.263, 1.759, 24.202], [8.47, 1.823, 20.298], [9.014, 9.672, 23.093], [8.111, 0.097, 18.073], [9.022, 5.865, 24.624], [3.773, 3.008, 22.614], [9.846, 8.494, 18.317], [3.77, 5.535, 22.81], [4.025, 0.538, 20.508], [5.703, 3.664, 15.296], [3.72, 4.41, 18.284], [5.472, 4.243, 20.979], [9.006, 3.056, 24.578], [7.261, 3.006, 22.617], [2.017, 9.677, 23.087], [8.889, 9.738, 21.031], [0.265, 5.533, 22.809], [3.29, 8.157, 19.595], [2.95, 2.151, 19.965], [0.072, 5.762, 20.492], [9.153, 4.274, 21.011], [4.884, 7.109, 20.123], [0.29, 0.175, 19.423], [3.642, 4.002, 20.148], [7.398, 3.455, 18.207], [0.263, 8.258, 22.609], [7.271, 7.013, 24.202], [8.476, 5.06, 17.754], [7.272, 8.257, 22.612], [8.214, 8.956, 15.484], [9.876, 7.458, 13.896], [1.151, 9.809, 16.729], [9.352, 0.807, 15.475], [0.299, 2.332, 20.205], [5.64, 9.865, 21.054], [1.367, 4.458, 16.584], [8.148, 3.113, 14.533], [1.696, 0.61, 14.51], [5.174, 1.931, 17.218], [7.442, 6.687, 17.127], [0.253, 2.232, 17.759], [5.231, 9.34, 13.815], [4.95, 5.996, 16.416], [6.193, 5.486, 12.121], [3.09, 2.626, 15.212], [1.828, 4.532, 20.904]]}, "structure_after_r2SCAN": {"cell_angstrom": [10.5, 10.5, 30.0], "elements": "O O O O O O Si Si Si O O O Si O Si Si Si Si O O O O O Si O O O Si O O Si O O O Si O O O Si O O Si O O O O O Si Si O Si O O O O O Si O O Si O Si O Si Si Si O O Si O O O O Hf Hf O Hf Hf O O Hf O O O Hf O O O O O O O Hf O Hf O O O O O Hf Hf O O O Hf Hf Hf O Hf O Hf O O O Hf O Hf O O O O O Hf O O O O O Hf O O Hf O Hf O O O Hf O O Hf Hf O O La O O La O Ba Ba Ba Ba O O Ba Ba O O O", "tags": "11001100000011010001100001110101101101101100000100001011100001010101011112222112122221212122212121222122211211112112121221211112221211111111221211111111111111111", "positions_angstrom": [[10.505, 5.596, 12.728], [2.741, 4.788, 10.101], [2.245, 6.961, 6.16], [9.739, 0.756, 5.374], [1.728, 0.511, 11.516], [6.822, 10.196, 10.605], [4.377, 3.445, 6.942], [8.325, 4.834, 6.722], [2.793, 5.748, 7.089], [3.972, 4.904, 6.309], [1.731, 2.239, 9.012], [9.006, 8.667, 5.701], [7.828, 0.043, 14.735], [6.443, 0.638, 15.289], [6.05, 4.673, 8.95], [8.062, 9.943, 11.693], [5.438, 9.182, 6.778], [8.047, 7.608, 6.498], [8.058, 1.578, 7.144], [3.064, 2.606, 11.192], [3.889, 6.796, 11.326], [2.16, 9.079, 7.911], [0.265, 2.458, 6.95], [9.608, 6.411, 8.733], [4.755, 3.789, 8.502], [6.907, 3.884, 10.044], [4.906, 6.928, 13.864], [0.407, 10.022, 11.438], [3.973, 8.956, 6.103], [8.525, 4.12, 11.989], [6.451, 1.424, 7.022], [9.445, 0.241, 11.255], [3.099, 9.227, 15.144], [10.213, 9.863, 7.581], [9.929, 4.844, 11.456], [0.491, 3.704, 10.893], [1.187, 9.284, 5.503], [5.403, 5.964, 9.595], [3.276, 1.018, 11.417], [9.506, 5.06, 7.835], [9.526, 5.897, 10.261], [1.977, 8.536, 16.085], [5.422, 9.258, 8.421], [1.712, 4.614, 7.56], [3.032, 2.526, 6.828], [6.487, 8.022, 6.372], [5.645, 2.652, 6.31], [3.786, 6.023, 9.879], [9.346, 2.083, 6.284], [3.34, 6.514, 8.401], [2.411, 8.58, 6.375], [6.914, 4.845, 7.569], [7.627, 0.192, 13.106], [8.411, 7.38, 8.107], [0.655, 9.255, 10.07], [8.292, 8.42, 12.074], [1.964, 3.377, 10.28], [0.404, 7.352, 8.504], [8.251, 6.157, 5.785], [1.647, 2.975, 7.583], [6.047, 0.08, 6.218], [4.692, 6.017, 12.586], [5.942, 1.275, 8.555], [6.905, 4.094, 11.648], [10.173, 9.781, 5.96], [5.64, 10.479, 9.506], [8.738, 3.546, 5.8], [4.252, 0.24, 10.373], [0.667, 8.96, 8.525], [6.185, 2.934, 12.484], [0.464, 9.216, 12.811], [3.896, 1.021, 12.91], [2.012, 9.758, 20.564], [1.742, 4.532, 22.73], [8.74, 4.526, 22.736], [-0.009, 0.391, 22.439], [-0.004, 7.116, 23.832], [7.098, 0.289, 19.694], [5.558, 1.789, 19.529], [6.994, 5.641, 22.452], [10.005, 0.466, 17.206], [6.994, 0.392, 22.446], [5.245, 5.972, 24.263], [-0.025, 3.113, 22.248], [3.492, 1.863, 23.832], [8.96, 7.28, 20.254], [1.741, 0.723, 24.249], [3.712, 10.035, 18.59], [5.239, 3.16, 24.216], [7.072, 5.643, 19.294], [1.751, 8.416, 24.195], [3.51, 8.365, 22.243], [-0.013, 1.864, 23.831], [1.04, 7.404, 15.386], [3.501, 7.118, 23.831], [3.752, 4.756, 12.958], [8.746, 8.413, 24.209], [9.146, 4.989, 15.722], [1.747, 5.976, 24.255], [1.734, 3.162, 24.198], [5.246, 9.778, 22.727], [-0.177, 8.987, 19.942], [8.742, 0.718, 24.256], [3.495, 0.392, 22.437], [5.251, 8.414, 24.206], [6.996, 3.571, 19.878], [7.875, 8.637, 17.259], [5.245, 4.527, 22.739], [6.782, 8.705, 18.934], [4.359, 3.053, 13.668], [1.187, 7.392, 19.755], [6.654, 7.27, 20.268], [5.237, 0.718, 24.254], [10.146, 5.101, 18.386], [2.715, 7.78, 17.385], [6.99, 1.864, 23.838], [8.208, 1.932, 19.971], [8.742, 9.777, 22.729], [7.927, 0.196, 17.772], [8.749, 5.97, 24.26], [3.5, 3.113, 22.25], [9.646, 8.606, 17.989], [3.498, 5.64, 22.447], [3.736, 0.631, 20.167], [5.499, 3.677, 15.131], [3.486, 4.453, 17.98], [5.225, 4.34, 20.629], [8.733, 3.161, 24.214], [6.988, 3.111, 22.253], [1.744, 9.782, 22.723], [8.618, 9.828, 20.674], [-0.008, 5.638, 22.446], [3.064, 8.239, 19.308], [2.67, 2.243, 19.629], [-0.147, 5.89, 20.175], [8.883, 4.404, 20.647], [4.654, 7.183, 19.802], [0.04, 0.314, 19.14], [3.392, 4.077, 19.838], [7.289, 3.562, 17.823], [-0.01, 8.363, 22.246], [6.998, 7.118, 23.838], [8.335, 5.206, 17.471], [7.0, 8.362, 22.248], [8.024, 8.984, 15.205], [9.76, 7.465, 13.767], [1.023, 9.853, 16.497], [9.191, 0.815, 15.21], [0.03, 2.521, 19.784], [5.364, 9.99, 20.701], [1.221, 4.635, 16.18], [7.925, 3.127, 14.568], [1.527, 0.718, 14.335], [4.793, 1.911, 16.917], [7.274, 6.797, 16.844], [0.098, 2.291, 17.336], [5.111, 9.339, 13.551], [4.819, 6.042, 16.315], [6.185, 5.489, 12.093], [2.91, 2.718, 14.986], [1.585, 4.643, 20.566]]}, "run_times": ["melt and quench of 2 cells with the learned potential PET-MAD, 64 runs (161 atoms): 2,527 to 5,559 s each on 4 vCPUs (AMD EPYC, Intel Xeon).", "r²SCAN relaxation, 128 runs (161 atoms): 138 to 1,475 s each on 16 vCPUs (AMD EPYC, Intel Xeon).", "HSE06 single point, 4 runs (161 atoms): 414 to 770 s each on 16 vCPUs (AMD EPYC, Intel Xeon)."]}